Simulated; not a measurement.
{"formula": "KTlCdF6", "space_group": "P312", "property": "relaxed structure and formation energy", "method": {"name": "r²SCAN", "program": "our DFT code", "known_error": "On oxides and halides in our tests, it missed measured formation enthalpies by 0.07 eV per atom and volumes by 1% on average. Its competing phases and elements may have used any of our builds. Put on one zero, their energies agreed within 0.13 meV per atom in nine of ten, but about one magnetic run in fifty ended in another state."}, "notes": ["A learned potential took the relaxation's first steps, and DFT finished it. No distortion of lower symmetry was looked for, except any that an order of spins or orbitals brings, so the crystal may be unstable against one.", "The values with spin–orbit coupling rest on a further run, with no atom moved. All the others leave it out. In our tests on six compounds, our DFT code and VASP differed by 0.01 eV per atom on average in the coupling's effect on the formation energy.", "The hull is built from a list of measured and predicted phases of these elements, in the same method. Most of those were relaxed by a learned potential and then loosely by DFT, which in a few left the potential's cell as it was.", "Without spin–orbit coupling, which lowers free atoms of Tl, Pb, Bi and Po, the cohesive energy is too high.", "The formation energy is relative to bcc K, hcp Tl, hcp Cd and F₂ molecules.", "Our list of phases has no other structure of this formula, so none was compared.", "The gap of a halide in r²SCAN is typically 25 to 35% too narrow, by our tests."], "structure": {"cell": {"a": 5.935, "c": 5.388}, "sites": [["K", "1a", 0, 0, 0], ["Tl", "1d", "1/3", "2/3", 0.5], ["Cd", "1f", "2/3", "1/3", 0.5], ["F", "6l", 0.0075, 0.3709, 0.7133]], "relaxed_in": "r²SCAN", "before_relaxation": {"source": "a calculated one from the Alexandria database", "space_group": "P312", "cell": {"a": 6.039, "c": 5.425}, "sites": [["K", "1a", 0, 0, 0], ["Tl", "1d", "1/3", "2/3", 0.5], ["Cd", "1f", "2/3", "1/3", 0.5], ["F", "6l", 0.0078, 0.3724, 0.7148]]}}, "values": {"formation_energy_eV_per_atom": -2.389, "energy_above_hull_meV_per_atom": 53, "cohesive_energy_eV_per_atom": 3.42, "band_gap_eV": 3.79, "gap_is_direct": false, "least_direct_gap_eV": 3.94, "density_g_per_cm3": 4.75, "volume_Å3_per_atom": 18.26, "magnetic_order": "none", "formation_energy_with_spin_orbit_eV_per_atom": -2.373, "band_gap_with_spin_orbit_eV": 3.78, "least_direct_gap_with_spin_orbit_eV": 3.92, "dimensions_of_bonding": 3, "is_polar": false, "nearest_neighbours_Å": {"Tl–F": 2.18, "Cd–F": 2.24, "K–F": 2.67}, "neighbours": {"K": "6 F at 2.67 Å [KF₆ octahedron]", "Tl": "6 F at 2.18 Å [TlF₆ octahedron, angles 80 to 95°]", "Cd": "6 F at 2.24 Å [CdF₆ octahedron, angles 77 to 96°]", "F": "1 Tl at 2.18 Å, 1 Cd at 2.24 Å (Tl–F–Cd 102°) and 1 K at 2.67 Å"}, "shortest_distances_of_other_pairs_Å": {"Tl–Cd": 3.43}, "lowest_mixture_of_other_formulas": [{"formula": "KTlF4", "space_group": "P3_1", "share_of_atoms": 0.667, "formation_energy_eV_per_atom": -2.416, "structure_is_from": "the Materials Project"}, {"formula": "CdF2", "space_group": "Fm-3m", "share_of_atoms": 0.333, "formation_energy_eV_per_atom": -2.495, "structure_is_from": "the Materials Project"}], "energy_above_that_mixture_meV_per_atom": 53}, "notes_on_the_results": {"notes": ["Through its 6 F, Tl shares edges with 3 Cd. Through its 6 F, Cd shares edges with 3 Tl. That count leaves out K.", "No moments survive from a start with parallel spins.", "The band gap is indirect, from a point near k = (0.34, 0.32, 0.1) to Γ. The least direct gap lies at Γ. Here k is in the reciprocal axes of the conventional cell."]}, "run_times": {"relaxation_and_ground_state": ["The learned potential PET-MAD, first guess at the structure, which DFT may not use (9 atoms): 13 s on 4 vCPUs (AMD EPYC).", "Our DFT code, r²SCAN single point, 3 runs (9 atoms): from 11 s (80 k-points, spin-polarised) to 17 s (7×7×7 k-mesh) on 4 vCPUs (Intel Xeon), summing to 40 s.", "Our DFT code, r²SCAN relaxation (9 atoms, 80 k-points, 6 steps): 19 s on 4 vCPUs (Intel Xeon).", "Our DFT code, r²SCAN single point with band energies, 3 runs (9 atoms, 80 k-points): from 8 s (bands at 12 k-points) to 16 s (bands at 67 k-points) on 4 vCPUs (Intel Xeon), summing to 33 s.", "Our DFT code, r²SCAN+SOC single point with band energies (9 atoms, 4×4×4 k-mesh, bands at 11 k-points): 30 s on 4 vCPUs (Intel Xeon).", "Together these used 9.0 vCPU-minutes."]}}